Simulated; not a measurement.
{"subject": "A step of wet etching: the Si–O bond of SiF₃–OB(OH)₃⁻, attacked in water by F⁻, with 3 further water molecules", "context": "The cluster is a free molecule that stands for one site of borosilicate glass, with no lattice to hold it. The etchant is met in ammonium fluoride and buffered HF. Clusters and etchants are crossed systematically, so this needn't be a workable etch, and one step's rate isn't a film's etch rate.", "cluster_smiles": "O[B-](O)(O)[O:2][Si:1](F)(F)F", "etchant_smiles": "[F-:3]", "numbered_atoms": "1 is the centre, 2 leaves it, and 3 or an atom like it attacks. Protons on N, O, S and halogens are free to move, so the names are of the starting forms.", "total_charge": -2, "method": {"search": "A learned potential (OrbMol-v2), with a correction for the solvent that we fitted to DFT, searched at random for the complexes, intermediates and saddles, with protons passing directly or by way of the other molecules. It kept only paths on which the named etchant breaks the named bond, though a water may bind the centre too, and which leave the cluster's other bonds whole. So an attack by another of the molecules, on another bond or on a capping group may be faster. Most of that search ran on a quicker network that we taught to copy the potential, which then refined the lowest. All structures are closed shells, so no path by way of radicals, or of the solid's own electrons and holes, was searched.", "structures_and_vibrations": "B3LYP-D4 in PySCF, in a C-PCM continuum of water with SMD's radii (but at least 2 Å for metals), then converged the lowest candidates, followed each saddle downhill to both its ends by relaxations in short steps, and gave the vibrations, by differences of its forces. Its basis is def2-SVP on H to F, and def2-TZVP on heavier atoms without the main groups' f functions, with diffuse functions on N, chalcogens and halogens. Every structure, vibration and energy here is from DFT or beyond. ", "energies": "Final energies are single points by PySCF, in the def2-TZVPD basis with density fitting, in SMD's continuum of water at 25 °C, with SMD18's radii for Br and I and at least 2 Å for each metal. Elements past Kr have def2's scalar-relativistic core potentials, and there is no other relativity, no spin–orbit coupling and no counterpoise correction. The second continuum is C-PCM, with 1.2 times the van der Waals radii (1.32 Å for H, and at least 2.4 Å for metals) and no surface tensions. The values in a vacuum are on the same structures. There most ions with two or more negative charges don't bind their last electrons, which only the basis holds in. CCSD(T) is a composite estimate of its basis limit in a vacuum, with ωB97M-V's solvation energy added: Hartree–Fock in quadruple zeta, MP2's correlation extrapolated from triple and quadruple zeta (both by PySCF), and Psi4's DLPNO-CCSD(T) less its local MP2 in triple zeta, with its normal cut-offs, but for a tight one on pairs and looser ones on triples. The bases are jun-cc-pV(n+d)Z for H, B to F and Al to Cl, cc-pwCVnZ for the d block, and aug-cc-pwCVnZ less its highest diffuse shell for the heavier p block, with core potentials from Cu on. The d block's outer cores and the heavier p block's d shells are correlated, and other cores are frozen. On 14 small reactions of ours, the local approximation was 0.014 eV (0.6% of their mean size) from canonical CCSD(T) on average, and at most 0.04 eV (3%), and bound every complex a little too weakly.", "charges_and_bond_orders": "Charges, Wiberg's bond orders (both in intrinsic atomic orbitals) and frontier levels are ωB97M-V's in SMD. Atoms are numbered by their lines in that point's own structure, and angles are in degrees.", "free_energies": "A free energy adds to each method's energy the zero-point and thermal terms of a rigid rotor and harmonic oscillator, with Grimme's free-rotor entropy for soft modes, at 1 mol/L. Each state is the lowest arrangement that was found for it, with no symmetry number or entropy of conformers, so values are for one bond. Changes of conformer and of hydrogen bonds, the moves of protons away from an intermediate's centre or within the reactants' and products' complexes, and a metal's uptake of water are all taken to be fast.", "barriers_and_rates": "The barrier is the largest rise in free energy along the path, from the separate reactants, their complex, or any intermediate that is reached before that rise's top. B3LYP-D4, with estimated thermal terms, judges which minima off the path are so reached. But where such a minimum seemed deep enough to raise the barrier, and its way in lay within about 30 kJ/mol of that top, ωB97M-V at 25 °C settles it for all methods. Every method's barrier is along the path that is lowest by ωB97M-V, which needn't be its own lowest. Rates are Eyring's, with no tunnelling or recrossing. The continuum is that of pure water at 25 °C at every temperature, which is a rough stand-in for a hot or concentrated bath, and its own entropy is counted in the energy. Bringing molecules together costs a gas's entropy here, so a barrier from the separate reactants probably grows too fast with temperature, by roughly 15 kJ/mol in 100 K, and these rates give no reliable activation energy."}, "known_errors": "These calculations missed their check against measurements, in every method. On 31 measured rates of molecules in water, ωB97M-V's barriers are 13 kJ/mol (17%) off on average, which is over a hundredfold in rate. It orders 49 of 53 clearly different pairs of molecules' rates rightly, but its differences are about as far off as the measured ones are large. Against 19 etch rates of Si, Ge and their compounds, each taken as one site's barrier, it's 27 kJ/mol (30%) off, and orders only 16 of 21 clear pairs rightly, so it doesn't predict selectivities. Its 22 activation energies are 30 kJ/mol (51%) too low on average. No molecule tested an oxidation, fluoride's attack on Si, or any bond of Si or Ge but Si–O, and nothing tested HfO₂, ZrO₂, a low-k film or any III–V compound but AlN. For Si–O bonds, ωB97M-V's barriers are 13 kJ/mol (19%) too high on average for four methylsiloxanes with H₃O⁺ and OH⁻, but 30 (30%) too low against six etch rates of silica. In our own tests, three new searches in place of the one, with an earlier and less thorough way of following them up, moved 102 barriers by 4 kJ/mol (6%) on average, 13 of them by over 10, and by at most 26. Converging and vibrating the structures again in a triple-zeta basis on every atom moved 21 smaller cases' barriers by 1.2 kJ/mol (1.4%) on average, and by at most 4. The forces leave out the grid's response. Adding it, on a finer grid, moved 34 structures' free energies by 0.3 kJ/mol on average (0.4% of a typical barrier), and by at most 3.", "separate_reactants": {"about": "The zero of every level is the cluster alone at 1 mol/L, and the etchant together with its waters at 1 mol/L, each in the continuum.", "cluster": {"centre": "Si6", "centre's_charge": 2.11, "centre's_neighbours": [{"atoms": "Si6–O5", "group": "O(B), which leaves", "length_ang": 1.568, "bond_order": 0.88, "charge": -0.95, "hydrogen_bonds_accepted": 0}, {"atoms": "Si6–F7", "group": "F", "length_ang": 1.597, "bond_order": 0.64, "charge": -0.58, "hydrogen_bonds_accepted": 0, "angle_from_the_leaving_atom": 115}, {"atoms": "Si6–F8", "group": "F", "length_ang": 1.597, "bond_order": 0.64, "charge": -0.58, "hydrogen_bonds_accepted": 0, "angle_from_the_leaving_atom": 116}, {"atoms": "Si6–F9", "group": "F", "length_ang": 1.597, "bond_order": 0.64, "charge": -0.58, "hydrogen_bonds_accepted": 0, "angle_from_the_leaving_atom": 110}], "highest_filled_eV": -10.279, "lowest_empty_eV": 0.675}, "etchant_with_its_waters": {"molecules": "F⁻ + 3 H₂O", "highest_filled_eV": -11.043, "imaginary_modes_counted_as_real_per_cm": ["44i"]}}, "mechanism": "associative: the centre takes a new group, and the bond breaks afterwards", "lowest_path_found": [{"point": "the reactants' complex", "molecules": "BSiH₃O₄F₃⁻ + F⁻ + 3 H₂O", "free_energy_at_25_C_kJ_per_mol": {"ωB97M-V": 37.7, "PBE0-D3(BJ)": 38.8, "r²SCAN-D4": 28.9, "LC-ωPBE-D3(BJ)": 45.6, "ωB97M-V in C-PCM": 33.6}, "energy_without_thermal_terms_by_ωB97M-V_kJ_per_mol": -41.7, "centre": "Si6", "centre's_charge": 2.1, "centre's_neighbours": [{"atoms": "Si6–O5", "group": "O(B), which leaves", "length_ang": 1.57, "bond_order": 0.87, "charge": -0.93, "hydrogen_bonds_accepted": 1}, {"atoms": "Si6–F7", "group": "F", "length_ang": 1.598, "bond_order": 0.64, "charge": -0.57, "hydrogen_bonds_accepted": 0, "angle_from_the_leaving_atom": 114}, {"atoms": "Si6–F8", "group": "F", "length_ang": 1.594, "bond_order": 0.64, "charge": -0.57, "hydrogen_bonds_accepted": 0, "angle_from_the_leaving_atom": 116}, {"atoms": "Si6–F9", "group": "F", "length_ang": 1.595, "bond_order": 0.65, "charge": -0.57, "hydrogen_bonds_accepted": 0, "angle_from_the_leaving_atom": 111}]}, {"point": "saddle 1", "what": "Between the two ends of its descents, Si6–F10 forms.", "unstable_mode_per_cm": "97i", "that_mode_mostly_changes": ["Si6–F10"], "free_energy_at_25_C_kJ_per_mol": {"ωB97M-V": 42.5, "PBE0-D3(BJ)": 46.1, "r²SCAN-D4": 34.1, "LC-ωPBE-D3(BJ)": 50.7, "ωB97M-V in C-PCM": 43.4}, "energy_without_thermal_terms_by_ωB97M-V_kJ_per_mol": -36.5, "centre": "Si6", "centre's_charge": 2.07, "centre's_neighbours": [{"atoms": "Si6–O5", "group": "O(B), which leaves", "length_ang": 1.562, "bond_order": 0.89, "charge": -0.93, "hydrogen_bonds_accepted": 0}, {"atoms": "Si6–F7", "group": "F", "length_ang": 1.598, "bond_order": 0.63, "charge": -0.58, "hydrogen_bonds_accepted": 0, "angle_from_the_leaving_atom": 119}, {"atoms": "Si6–F8", "group": "F", "length_ang": 1.622, "bond_order": 0.6, "charge": -0.6, "hydrogen_bonds_accepted": 0, "angle_from_the_leaving_atom": 105}, {"atoms": "Si6–F9", "group": "F", "length_ang": 1.599, "bond_order": 0.63, "charge": -0.58, "hydrogen_bonds_accepted": 0, "angle_from_the_leaving_atom": 119}, {"atoms": "Si6–F10", "group": "F", "length_ang": 2.586, "bond_order": 0.11, "charge": -0.69, "hydrogen_bonds_accepted": 3, "angle_from_the_leaving_atom": 84}]}, {"point": "intermediate 1", "what": "an adduct", "molecules": "BSiH₃O₄F₄²⁻ + 3 H₂O", "free_energy_at_25_C_kJ_per_mol": {"ωB97M-V": -2.5, "PBE0-D3(BJ)": 2.9, "r²SCAN-D4": -5.9, "LC-ωPBE-D3(BJ)": 5.5, "ωB97M-V in C-PCM": -7.3}, "energy_without_thermal_terms_by_ωB97M-V_kJ_per_mol": -84.1, "centre": "Si6", "centre's_charge": 2.02, "centre's_neighbours": [{"atoms": "Si6–O5", "group": "O(B), which leaves", "length_ang": 1.618, "bond_order": 0.76, "charge": -0.94, "hydrogen_bonds_accepted": 0}, {"atoms": "Si6–F7", "group": "F", "length_ang": 1.645, "bond_order": 0.58, "charge": -0.61, "hydrogen_bonds_accepted": 0, "angle_from_the_leaving_atom": 122}, {"atoms": "Si6–F8", "group": "F", "length_ang": 1.717, "bond_order": 0.49, "charge": -0.64, "hydrogen_bonds_accepted": 1, "angle_from_the_leaving_atom": 96}, {"atoms": "Si6–F9", "group": "F", "length_ang": 1.727, "bond_order": 0.48, "charge": -0.63, "hydrogen_bonds_accepted": 1, "angle_from_the_leaving_atom": 92}, {"atoms": "Si6–F10", "group": "F", "length_ang": 1.645, "bond_order": 0.58, "charge": -0.61, "hydrogen_bonds_accepted": 0, "angle_from_the_leaving_atom": 121}]}, {"point": "saddle 2", "what": "Between the two ends of its descents, Si6–O13 forms.", "unstable_mode_per_cm": "101i", "that_mode_mostly_changes": ["Si6–O13"], "free_energy_at_25_C_kJ_per_mol": {"ωB97M-V": 28.1, "PBE0-D3(BJ)": 40.0, "r²SCAN-D4": 25.4, "LC-ωPBE-D3(BJ)": 38.6, "ωB97M-V in C-PCM": 26.1}, "energy_without_thermal_terms_by_ωB97M-V_kJ_per_mol": -56.3, "centre": "Si6", "centre's_charge": 2.0, "centre's_neighbours": [{"atoms": "Si6–O5", "group": "O(B), which leaves", "length_ang": 1.666, "bond_order": 0.69, "charge": -0.91, "hydrogen_bonds_accepted": 1}, {"atoms": "Si6–F7", "group": "F", "length_ang": 1.692, "bond_order": 0.52, "charge": -0.65, "hydrogen_bonds_accepted": 0, "angle_from_the_leaving_atom": 90}, {"atoms": "Si6–F8", "group": "F", "length_ang": 1.648, "bond_order": 0.56, "charge": -0.62, "hydrogen_bonds_accepted": 0, "angle_from_the_leaving_atom": 105}, {"atoms": "Si6–F9", "group": "F", "length_ang": 1.673, "bond_order": 0.56, "charge": -0.62, "hydrogen_bonds_accepted": 0, "angle_from_the_leaving_atom": 155}, {"atoms": "Si6–F10", "group": "F", "length_ang": 1.705, "bond_order": 0.5, "charge": -0.62, "hydrogen_bonds_accepted": 1, "angle_from_the_leaving_atom": 93}, {"atoms": "Si6–O13", "group": "OH₂", "length_ang": 2.702, "bond_order": 0.1, "charge": -0.8, "hydrogen_bonds_accepted": 0, "angle_from_the_leaving_atom": 80}]}, {"point": "intermediate 2", "what": "an adduct", "molecules": "BSiH₅O₅F₄²⁻ + 2 H₂O", "free_energy_at_25_C_kJ_per_mol": {"ωB97M-V": 11.4, "PBE0-D3(BJ)": 24.2, "r²SCAN-D4": 7.2, "LC-ωPBE-D3(BJ)": 18.6, "ωB97M-V in C-PCM": 12.2}, "energy_without_thermal_terms_by_ωB97M-V_kJ_per_mol": -74.8, "centre": "Si6", "centre's_charge": 1.96, "centre's_neighbours": [{"atoms": "Si6–O5", "group": "O(B), which leaves", "length_ang": 1.702, "bond_order": 0.61, "charge": -0.91, "hydrogen_bonds_accepted": 1}, {"atoms": "Si6–F7", "group": "F", "length_ang": 1.698, "bond_order": 0.51, "charge": -0.65, "hydrogen_bonds_accepted": 0, "angle_from_the_leaving_atom": 91}, {"atoms": "Si6–F8", "group": "F", "length_ang": 1.704, "bond_order": 0.5, "charge": -0.62, "hydrogen_bonds_accepted": 1, "angle_from_the_leaving_atom": 95}, {"atoms": "Si6–F9", "group": "F", "length_ang": 1.706, "bond_order": 0.51, "charge": -0.65, "hydrogen_bonds_accepted": 0, "angle_from_the_leaving_atom": 173}, {"atoms": "Si6–F10", "group": "F", "length_ang": 1.728, "bond_order": 0.47, "charge": -0.64, "hydrogen_bonds_accepted": 1, "angle_from_the_leaving_atom": 93}, {"atoms": "Si6–O13", "group": "OH₂", "length_ang": 1.947, "bond_order": 0.36, "charge": -0.71, "hydrogen_bonds_accepted": 0, "angle_from_the_leaving_atom": 87}]}, {"point": "saddle 3", "what": "Between the two ends of its descents, H19 moves from O12 to O5 and H22 moves from O13 to O12.", "unstable_mode_per_cm": "933i", "that_mode_mostly_changes": ["O13–H22", "O12–H22", "O5–H19"], "free_energy_at_25_C_kJ_per_mol": {"ωB97M-V": 47.0, "PBE0-D3(BJ)": 49.1, "r²SCAN-D4": 29.2, "LC-ωPBE-D3(BJ)": 48.7, "ωB97M-V in C-PCM": 44.7}, "energy_without_thermal_terms_by_ωB97M-V_kJ_per_mol": -34.1, "centre": "Si6", "centre's_charge": 1.95, "centre's_neighbours": [{"atoms": "Si6–O5", "group": "O(B), which leaves", "length_ang": 1.759, "bond_order": 0.55, "charge": -0.88, "hydrogen_bonds_accepted": 1}, {"atoms": "Si6–F7", "group": "F", "length_ang": 1.713, "bond_order": 0.51, "charge": -0.66, "hydrogen_bonds_accepted": 0, "angle_from_the_leaving_atom": 179}, {"atoms": "Si6–F8", "group": "F", "length_ang": 1.72, "bond_order": 0.49, "charge": -0.63, "hydrogen_bonds_accepted": 1, "angle_from_the_leaving_atom": 92}, {"atoms": "Si6–F9", "group": "F", "length_ang": 1.729, "bond_order": 0.47, "charge": -0.64, "hydrogen_bonds_accepted": 1, "angle_from_the_leaving_atom": 92}, {"atoms": "Si6–F10", "group": "F", "length_ang": 1.699, "bond_order": 0.5, "charge": -0.66, "hydrogen_bonds_accepted": 0, "angle_from_the_leaving_atom": 90}, {"atoms": "Si6–O13", "group": "OH", "length_ang": 1.849, "bond_order": 0.46, "charge": -0.81, "hydrogen_bonds_accepted": 1, "angle_from_the_leaving_atom": 91}], "other_changing_bonds": [{"atoms": "O5–H19", "length_ang": 1.375, "bond_order": 0.27}, {"atoms": "O12–H19", "length_ang": 1.097, "bond_order": 0.55}, {"atoms": "O12–H22", "length_ang": 1.169, "bond_order": 0.46}, {"atoms": "O13–H22", "length_ang": 1.261, "bond_order": 0.38}]}, {"point": "intermediate 3", "what": "an adduct", "molecules": "BSiH₅O₅F₄²⁻ + 2 H₂O", "free_energy_at_25_C_kJ_per_mol": {"ωB97M-V": -3.7, "PBE0-D3(BJ)": 7.7, "r²SCAN-D4": -6.4, "LC-ωPBE-D3(BJ)": 4.8, "ωB97M-V in C-PCM": -10.0}, "energy_without_thermal_terms_by_ωB97M-V_kJ_per_mol": -95.0, "centre": "Si6", "centre's_charge": 1.96, "centre's_neighbours": [{"atoms": "Si6–O5", "group": "OH(B), which leaves", "length_ang": 1.888, "bond_order": 0.41, "charge": -0.74, "hydrogen_bonds_accepted": 0}, {"atoms": "Si6–F7", "group": "F", "length_ang": 1.723, "bond_order": 0.48, "charge": -0.63, "hydrogen_bonds_accepted": 1, "angle_from_the_leaving_atom": 89}, {"atoms": "Si6–F8", "group": "F", "length_ang": 1.719, "bond_order": 0.49, "charge": -0.63, "hydrogen_bonds_accepted": 1, "angle_from_the_leaving_atom": 86}, {"atoms": "Si6–F9", "group": "F", "length_ang": 1.698, "bond_order": 0.52, "charge": -0.65, "hydrogen_bonds_accepted": 0, "angle_from_the_leaving_atom": 175}, {"atoms": "Si6–F10", "group": "F", "length_ang": 1.692, "bond_order": 0.51, "charge": -0.65, "hydrogen_bonds_accepted": 0, "angle_from_the_leaving_atom": 88}, {"atoms": "Si6–O13", "group": "OH", "length_ang": 1.747, "bond_order": 0.58, "charge": -0.92, "hydrogen_bonds_accepted": 1, "angle_from_the_leaving_atom": 91}]}, {"point": "saddle 4", "what": "Between the two ends of its descents, Si6–O5 breaks.", "unstable_mode_per_cm": "65i", "that_mode_mostly_changes": ["O5–Si6"], "free_energy_at_25_C_kJ_per_mol": {"ωB97M-V": 23.3, "PBE0-D3(BJ)": 32.7, "r²SCAN-D4": 20.0, "LC-ωPBE-D3(BJ)": 34.1, "ωB97M-V in C-PCM": 20.7}, "energy_without_thermal_terms_by_ωB97M-V_kJ_per_mol": -61.7, "centre": "Si6", "centre's_charge": 2.02, "centre's_neighbours": [{"atoms": "Si6–O5", "group": "OH(B), which leaves", "length_ang": 2.796, "bond_order": 0.08, "charge": -0.8, "hydrogen_bonds_accepted": 0}, {"atoms": "Si6–F7", "group": "F", "length_ang": 1.645, "bond_order": 0.57, "charge": -0.62, "hydrogen_bonds_accepted": 0, "angle_from_the_leaving_atom": 175}, {"atoms": "Si6–F8", "group": "F", "length_ang": 1.66, "bond_order": 0.57, "charge": -0.62, "hydrogen_bonds_accepted": 0, "angle_from_the_leaving_atom": 73}, {"atoms": "Si6–F9", "group": "F", "length_ang": 1.69, "bond_order": 0.53, "charge": -0.64, "hydrogen_bonds_accepted": 0, "angle_from_the_leaving_atom": 83}, {"atoms": "Si6–F10", "group": "F", "length_ang": 1.701, "bond_order": 0.51, "charge": -0.62, "hydrogen_bonds_accepted": 1, "angle_from_the_leaving_atom": 88}, {"atoms": "Si6–O11", "group": "OH", "length_ang": 1.676, "bond_order": 0.69, "charge": -0.92, "hydrogen_bonds_accepted": 1, "angle_from_the_leaving_atom": 78}]}, {"point": "the products' complex", "molecules": "SiHOF₄⁻ + BH₄O₄⁻ + 2 H₂O", "free_energy_at_25_C_kJ_per_mol": {"ωB97M-V": -2.2, "PBE0-D3(BJ)": 1.5, "r²SCAN-D4": -6.7, "LC-ωPBE-D3(BJ)": 5.6, "ωB97M-V in C-PCM": -7.0}, "energy_without_thermal_terms_by_ωB97M-V_kJ_per_mol": -84.5, "centre": "Si6", "centre's_charge": 2.03, "centre's_neighbours": [{"atoms": "Si6–O5", "group": "OH(B), which leaves", "length_ang": 4.333, "bond_order": 0, "charge": -0.8, "hydrogen_bonds_accepted": 1}, {"atoms": "Si6–F7", "group": "F", "length_ang": 1.642, "bond_order": 0.59, "charge": -0.61, "hydrogen_bonds_accepted": 0}, {"atoms": "Si6–F8", "group": "F", "length_ang": 1.69, "bond_order": 0.52, "charge": -0.65, "hydrogen_bonds_accepted": 0}, {"atoms": "Si6–F9", "group": "F", "length_ang": 1.653, "bond_order": 0.56, "charge": -0.59, "hydrogen_bonds_accepted": 1}, {"atoms": "Si6–F10", "group": "F", "length_ang": 1.718, "bond_order": 0.49, "charge": -0.63, "hydrogen_bonds_accepted": 1}, {"atoms": "Si6–O13", "group": "OH", "length_ang": 1.639, "bond_order": 0.77, "charge": -0.95, "hydrogen_bonds_accepted": 0}]}], "barrier": {"at_25_C_kJ_per_mol": {"ωB97M-V": 49.5, "PBE0-D3(BJ)": 49.1, "r²SCAN-D4": 35.1, "LC-ωPBE-D3(BJ)": 50.7, "ωB97M-V in C-PCM": 51.9}, "range_over_the_methods_kJ_per_mol": 16.8, "that_range_as_percent_of_ωB97M-V's_barrier": 34, "by_ωB97M-V_it_runs": "from intermediate 1 to saddle 3", "its_parts_by_ωB97M-V_kJ_per_mol": {"energy_in_a_vacuum": 93.3, "the_continuum": -43.2, "zero_point_energy": -9.4, "thermal_enthalpy": -6.8, "minus_T_times_entropy": 15.7}, "the_same_rise_by_the_structures'_B3LYP-D4_kJ_per_mol": 49.6}, "rates": [{"celsius": 25, "barrier_by_ωB97M-V_kJ_per_mol": 49.5, "log10_of_the_rate_per_second_with_1_mol_per_L_of_etchant": {"ωB97M-V": 4.1, "PBE0-D3(BJ)": 4.2, "r²SCAN-D4": 6.6, "LC-ωPBE-D3(BJ)": 3.9, "ωB97M-V in C-PCM": 3.7}, "log10_of_the_dilute_rate_constant_from_the_separate_reactants_by_ωB97M-V_L_per_mol_s": 4.6}, {"celsius": 80, "barrier_by_ωB97M-V_kJ_per_mol": 61.4, "log10_of_the_rate_per_second_with_1_mol_per_L_of_etchant": {"ωB97M-V": 3.8, "PBE0-D3(BJ)": 3.5, "r²SCAN-D4": 6.0, "LC-ωPBE-D3(BJ)": 3.5, "ωB97M-V in C-PCM": 4.1}}], "another_path": {"mechanism": "associative: the centre takes a new group, and the bond breaks afterwards", "points": ["the reactants' complex", "saddle 1", "intermediate 1", "saddle 2", "intermediate 2", {"point": "saddle 5", "what": "Between the two ends of its descents, H20 moves from O13 to O3.", "unstable_mode_per_cm": "678i", "that_mode_mostly_changes": ["O3–H20", "O13–H20"], "free_energy_at_25_C_kJ_per_mol": {"ωB97M-V": 19.0, "PBE0-D3(BJ)": 25.6, "r²SCAN-D4": 8.1, "LC-ωPBE-D3(BJ)": 23.2, "ωB97M-V in C-PCM": 15.5}, "energy_without_thermal_terms_by_ωB97M-V_kJ_per_mol": -61.4, "note": "By ωB97M-V, with the thermal terms, it lies under a neighbouring minimum, and so is no barrier from that side.", "centre": "Si6", "centre's_charge": 1.96, "centre's_neighbours": [{"atoms": "Si6–O5", "group": "O(B), which leaves", "length_ang": 1.732, "bond_order": 0.58, "charge": -0.92, "hydrogen_bonds_accepted": 1}, {"atoms": "Si6–F7", "group": "F", "length_ang": 1.711, "bond_order": 0.49, "charge": -0.66, "hydrogen_bonds_accepted": 0, "angle_from_the_leaving_atom": 92}, {"atoms": "Si6–F8", "group": "F", "length_ang": 1.719, "bond_order": 0.5, "charge": -0.66, "hydrogen_bonds_accepted": 0, "angle_from_the_leaving_atom": 177}, {"atoms": "Si6–F9", "group": "F", "length_ang": 1.702, "bond_order": 0.51, "charge": -0.65, "hydrogen_bonds_accepted": 0, "angle_from_the_leaving_atom": 93}, {"atoms": "Si6–F10", "group": "F", "length_ang": 1.741, "bond_order": 0.46, "charge": -0.64, "hydrogen_bonds_accepted": 1, "angle_from_the_leaving_atom": 92}, {"atoms": "Si6–O13", "group": "OH₂", "length_ang": 1.864, "bond_order": 0.43, "charge": -0.79, "hydrogen_bonds_accepted": 0, "angle_from_the_leaving_atom": 90}], "other_changing_bonds": [{"atoms": "O3–H20", "length_ang": 1.217, "bond_order": 0.4}, {"atoms": "O13–H20", "length_ang": 1.198, "bond_order": 0.43}]}, {"point": "intermediate 4", "what": "an adduct", "molecules": "BSiH₅O₅F₄²⁻ + 2 H₂O", "free_energy_at_25_C_kJ_per_mol": {"ωB97M-V": 20.2, "PBE0-D3(BJ)": 30.5, "r²SCAN-D4": 14.0, "LC-ωPBE-D3(BJ)": 28.3, "ωB97M-V in C-PCM": 13.2}, "energy_without_thermal_terms_by_ωB97M-V_kJ_per_mol": -67.5, "centre": "Si6", "centre's_charge": 1.95, "centre's_neighbours": [{"atoms": "Si6–O5", "group": "O(B), which leaves", "length_ang": 1.753, "bond_order": 0.55, "charge": -0.89, "hydrogen_bonds_accepted": 1}, {"atoms": "Si6–F7", "group": "F", "length_ang": 1.719, "bond_order": 0.48, "charge": -0.66, "hydrogen_bonds_accepted": 0, "angle_from_the_leaving_atom": 91}, {"atoms": "Si6–F8", "group": "F", "length_ang": 1.717, "bond_order": 0.5, "charge": -0.66, "hydrogen_bonds_accepted": 0, "angle_from_the_leaving_atom": 91}, {"atoms": "Si6–F9", "group": "F", "length_ang": 1.73, "bond_order": 0.49, "charge": -0.67, "hydrogen_bonds_accepted": 0, "angle_from_the_leaving_atom": 180}, {"atoms": "Si6–F10", "group": "F", "length_ang": 1.752, "bond_order": 0.45, "charge": -0.64, "hydrogen_bonds_accepted": 1, "angle_from_the_leaving_atom": 92}, {"atoms": "Si6–O13", "group": "OH", "length_ang": 1.79, "bond_order": 0.52, "charge": -0.9, "hydrogen_bonds_accepted": 1, "angle_from_the_leaving_atom": 91}]}, {"point": "saddle 6", "what": "Between the two ends of its descents, H15 moves from O3 to O11, H17 moves from O12 to O5 and H21 moves from O11 to O12.", "unstable_mode_per_cm": "883i", "that_mode_mostly_changes": ["O12–H21", "O11–H21"], "free_energy_at_25_C_kJ_per_mol": {"ωB97M-V": 50.0, "PBE0-D3(BJ)": 50.2, "r²SCAN-D4": 29.5, "LC-ωPBE-D3(BJ)": 51.3, "ωB97M-V in C-PCM": 43.5}, "energy_without_thermal_terms_by_ωB97M-V_kJ_per_mol": -28.1, "centre": "Si6", "centre's_charge": 1.97, "centre's_neighbours": [{"atoms": "Si6–O5", "group": "OH(B), which leaves", "length_ang": 1.872, "bond_order": 0.42, "charge": -0.76, "hydrogen_bonds_accepted": 0}, {"atoms": "Si6–F7", "group": "F", "length_ang": 1.701, "bond_order": 0.51, "charge": -0.65, "hydrogen_bonds_accepted": 0, "angle_from_the_leaving_atom": 87}, {"atoms": "Si6–F8", "group": "F", "length_ang": 1.693, "bond_order": 0.5, "charge": -0.65, "hydrogen_bonds_accepted": 0, "angle_from_the_leaving_atom": 89}, {"atoms": "Si6–F9", "group": "F", "length_ang": 1.701, "bond_order": 0.52, "charge": -0.65, "hydrogen_bonds_accepted": 0, "angle_from_the_leaving_atom": 177}, {"atoms": "Si6–F10", "group": "F", "length_ang": 1.725, "bond_order": 0.47, "charge": -0.63, "hydrogen_bonds_accepted": 1, "angle_from_the_leaving_atom": 88}, {"atoms": "Si6–O13", "group": "OH", "length_ang": 1.768, "bond_order": 0.54, "charge": -0.9, "hydrogen_bonds_accepted": 1, "angle_from_the_leaving_atom": 90}], "other_changing_bonds": [{"atoms": "O3–H15", "length_ang": 1.06, "bond_order": 0.59}, {"atoms": "O5–H17", "length_ang": 1.042, "bond_order": 0.61}, {"atoms": "O11–H15", "length_ang": 1.458, "bond_order": 0.24}, {"atoms": "O11–H21", "length_ang": 1.18, "bond_order": 0.47}, {"atoms": "O12–H17", "length_ang": 1.514, "bond_order": 0.21}, {"atoms": "O12–H21", "length_ang": 1.256, "bond_order": 0.4}]}, "intermediate 3", "saddle 4", "the products' complex"], "barrier_at_25_C_kJ_per_mol": {"ωB97M-V": 52.5, "PBE0-D3(BJ)": 50.2, "r²SCAN-D4": 35.4, "LC-ωPBE-D3(BJ)": 51.3, "ωB97M-V in C-PCM": 50.8}}, "net_reaction": {"about": "That bond's reaction with the neutral reagent, between separate molecules in the continuum with no explicit water, each at 1 mol/L but for water, which is pure. Against eight measured equilibria, ωB97M-V's net reactions are 28 kJ/mol (109%) too favourable for the four in which HF replaces a borate's OH, and 6 (47%) off on average for the rest. Against the NBS tables (Wagman et al., J. Phys. Chem. Ref. Data 11, Suppl. 2, 1982), ωB97M-V in SMD hydrates a lone HF 14 kJ/mol (43%) too weakly, and a water 4 kJ/mol (16%) too strongly, which by itself makes the side with HF too high.", "smiles": "F + O[B-](O)(O)O[Si](F)(F)F >> F[Si](F)(F)F + O[B-](O)(O)O", "free_energy_at_25_C_kJ_per_mol": {"ωB97M-V": 15.8, "PBE0-D3(BJ)": 15.1, "r²SCAN-D4": 12.0, "LC-ωPBE-D3(BJ)": 17.3, "CCSD(T)": 13.0, "ωB97M-V in C-PCM": 27.5}, "energy_without_thermal_terms_by_ωB97M-V_kJ_per_mol": 24.3}, "other_saddles_or_held_points": {"about": "These are the structures' own B3LYP-D4 energies, with no thermal terms, above the reactants' complex. None is on the paths above.", "list": [{"between": ["an adduct", "an adduct"], "is_a_saddle": true, "energy_kJ_per_mol": 6.0, "changing_bonds_ang": ["O–H 1.20", "F–H 1.33", "O–H 1.07", "O–H 1.22"]}, {"between": ["the reactants' complex", "an adduct"], "is_a_saddle": true, "energy_kJ_per_mol": 8.3, "changing_bonds_ang": ["Si–O 2.61"]}, {"between": ["an adduct", "an adduct"], "is_a_saddle": true, "energy_kJ_per_mol": 11.0, "changing_bonds_ang": ["Si–O 2.64"]}, {"between": ["intermediate 3", "an adduct"], "is_a_saddle": true, "energy_kJ_per_mol": 21.5, "changing_bonds_ang": ["Si–F 2.98"]}, {"between": ["intermediate 2", "an adduct"], "is_a_saddle": true, "energy_kJ_per_mol": 23.5, "changing_bonds_ang": ["O–H 1.10", "O–H 1.38"]}, {"between": ["an adduct", "an adduct"], "is_a_saddle": true, "energy_kJ_per_mol": 26.9, "changing_bonds_ang": ["Si–O 2.61", "F–H 1.05", "O–H 1.33"]}, {"between": ["an adduct", "an adduct"], "is_a_saddle": true, "energy_kJ_per_mol": 45.9, "changing_bonds_ang": ["F–H 0.95", "O–H 2.16"]}]}, "starts_in_the_search": 9766, "doubts": ["With a charge of -2, the continuum's errors are likely to be much larger than usual."], "series": ["SiF₃ bound to a glass's dopant through O, in which what changes is the group that leaves", "SiF₃–OB(OH)₃⁻ with each etchant"], "structures_ang": {"the separate cluster": ["O 0.941 1.648 1.010", "B -0.127 0.841 0.424", "O -1.167 1.717 -0.094", "O -0.704 -0.154 1.331", "O 0.477 0.010 -0.721", "Si 0.259 -1.504 -1.063", "F 0.892 -2.541 -0.026", "F -1.261 -1.964 -1.231", "F 0.949 -1.865 -2.458", "H 1.656 1.082 1.333", "H -0.783 2.455 -0.588", "H -1.132 0.275 2.084"], "the reactants' complex": ["O 1.105 -1.594 0.646", "B 1.081 -1.085 -0.739", "O -0.007 -1.569 -1.551", "O 2.359 -1.370 -1.377", "O 0.918 0.452 -0.561", "Si 1.703 1.445 0.367", "F 3.285 1.445 0.142", "F 1.535 1.225 1.938", "F 1.247 2.950 0.102", "F -2.495 -1.066 -0.616", "O -1.743 1.337 -1.242", "O -1.700 1.823 1.570", "O -1.368 -0.955 1.733", "H 1.208 -2.556 0.644", "H -0.897 -1.391 -1.169", "H 2.317 -1.175 -2.323", "H -2.128 0.437 -1.043", "H -0.784 1.158 -1.201", "H -1.539 0.869 1.755", "H -1.776 1.834 0.592", "H -1.872 -1.032 0.876", "H -0.448 -1.182 1.458"], "saddle 1": ["O 1.332 -1.756 1.726", "B 0.538 -0.581 1.384", "O 1.278 0.331 0.522", "O 0.140 0.110 2.621", "O -0.719 -1.045 0.661", "Si -1.797 -0.843 -0.451", "F -1.336 -0.763 -1.980", "F -2.639 -2.229 -0.494", "F -2.995 0.184 -0.193", "F -0.728 1.498 -0.704", "O 2.265 -0.791 -1.715", "O -1.277 2.344 1.738", "O 0.832 1.458 -2.835", "H 1.584 -2.239 0.927", "H 0.622 0.905 0.058", "H -0.387 -0.473 3.185", "H 1.921 -0.440 -0.847", "H 1.733 -1.583 -1.889", "H -1.141 2.123 0.782", "H -0.815 1.596 2.181", "H 0.202 1.510 -2.071", "H 1.386 0.683 -2.607"], "intermediate 1": ["O 1.340 0.645 -1.054", "B 0.092 0.000 -1.545", "O -0.372 0.580 -2.814", "O 0.384 -1.433 -1.778", "O -0.904 0.138 -0.466", "Si -1.705 1.370 0.209", "F -0.983 2.400 1.269", "F -1.364 2.497 -1.040", "F -2.167 0.403 1.564", "F -3.306 1.602 -0.088", "O 0.011 -0.982 2.590", "O 2.058 0.525 1.514", "O 0.518 -2.900 0.565", "H 2.053 0.556 -1.702", "H -0.753 1.450 -2.617", "H -0.340 -1.842 -2.272", "H -0.794 -0.525 2.273", "H 0.306 -2.267 1.285", "H 1.822 0.545 0.543", "H 0.753 -0.417 2.264", "H 0.473 -2.359 -0.261", "H 2.879 0.014 1.561"], "saddle 2": ["O 0.201 -1.169 1.627", "B 0.493 -1.149 0.170", "O 1.947 -1.285 -0.005", "O -0.156 -2.285 -0.533", "O 0.013 0.097 -0.470", "Si -1.448 0.894 -0.518", "F -0.943 1.723 -1.904", "F -1.272 2.173 0.507", "F -3.014 1.165 -1.042", "F -2.139 -0.139 0.649", "O 1.678 0.970 2.581", "O 2.014 1.914 -0.109", "O -1.985 -1.212 -2.122", "H -0.731 -0.923 1.732", "H 2.420 -0.616 0.509", "H -0.135 -3.092 -0.002", "H 1.125 0.195 2.316", "H 1.866 1.410 1.726", "H 1.275 1.285 -0.327", "H 1.643 2.796 -0.256", "H -1.516 -1.018 -2.947", "H -1.335 -1.734 -1.581"], "intermediate 2": ["O 0.928 -0.956 1.578", "B 0.610 -1.192 0.146", "O 1.833 -1.632 -0.535", "O -0.403 -2.306 0.009", "O 0.037 -0.011 -0.493", "Si -1.392 0.859 -0.182", "F -1.561 1.235 -1.829", "F -0.602 2.333 0.147", "F -2.929 1.554 0.075", "F -1.395 0.450 1.497", "O 1.868 1.710 1.428", "O 1.630 1.185 -2.270", "O -2.366 -0.797 -0.490", "H 0.135 -0.558 1.973", "H 2.515 -0.950 -0.470", "H -0.362 -2.914 0.760", "H 1.670 0.750 1.514", "H 1.082 2.042 0.954", "H 1.040 0.732 -1.602", "H 2.527 0.924 -2.015", "H -1.711 -1.554 -0.261", "H -3.154 -0.902 0.066"], "saddle 3": ["O -0.567 -0.971 1.550", "B 0.288 -1.461 0.422", "O 1.604 -1.681 1.038", "O -0.234 -2.719 -0.146", "O 0.384 -0.426 -0.643", "Si -0.859 0.205 -1.717", "F -2.060 0.837 -2.762", "F -1.157 -1.359 -2.367", "F -2.094 -0.032 -0.530", "F 0.324 0.539 -2.889", "O 0.547 1.176 2.688", "O 1.431 1.619 0.163", "O -0.602 1.917 -1.068", "H -1.372 -0.615 1.139", "H 2.196 -2.096 0.397", "H -0.656 -2.518 -0.998", "H 1.225 0.869 3.308", "H 0.129 0.340 2.320", "H 1.146 0.607 -0.151", "H 1.222 1.605 1.135", "H -1.344 2.205 -0.517", "H 0.450 1.959 -0.372"], "intermediate 3": ["O -0.354 -2.699 0.130", "B 0.353 -1.484 0.497", "O -0.151 -0.838 1.720", "O 1.769 -1.704 0.710", "O 0.170 -0.489 -0.690", "Si -1.413 0.201 -1.451", "F -2.200 0.000 0.068", "F -1.794 -1.433 -1.821", "F -2.870 0.696 -2.169", "F -0.566 0.352 -2.908", "O 1.350 1.322 2.331", "O 1.700 1.863 -0.388", "O -0.936 1.826 -1.022", "H -1.008 -2.506 -0.564", "H -1.037 -0.493 1.520", "H 2.127 -2.273 0.016", "H 2.151 0.993 2.766", "H 0.806 0.507 2.145", "H 0.856 0.211 -0.626", "H 1.669 1.759 0.591", "H -1.385 2.126 -0.220", "H 0.762 2.062 -0.635"], "saddle 4": ["O 0.592 0.414 -2.235", "B 0.603 -0.756 -1.308", "O 0.951 -1.940 -2.114", "O 1.595 -0.603 -0.223", "O -0.721 -0.841 -0.669", "Si -1.467 0.566 1.630", "F -2.054 1.348 2.952", "F -2.681 -0.518 1.302", "F -2.186 1.615 0.517", "F -0.721 -0.663 2.538", "O 0.054 1.194 1.312", "O 0.489 2.762 -0.935", "O 1.152 -2.563 1.645", "H 1.392 0.416 -2.781", "H 1.022 -2.718 -1.544", "H 1.232 0.054 0.406", "H 0.081 1.866 0.595", "H 0.442 -2.060 2.084", "H -0.264 3.258 -1.289", "H 0.516 1.917 -1.468", "H -1.429 -0.799 -1.325", "H 1.404 -1.948 0.911"], "the products' complex": ["O 1.049 -1.323 1.348", "B -0.072 -0.430 1.771", "O -0.323 -0.518 3.218", "O 0.230 0.980 1.504", "O -1.250 -0.847 0.963", "Si 1.532 -0.163 -2.287", "F 2.958 0.531 -2.715", "F 1.630 -1.153 -3.653", "F 0.152 0.505 -2.904", "F 1.433 0.975 -1.004", "O -2.190 0.476 -1.192", "O -1.921 2.537 0.776", "O 1.457 -1.461 -1.290", "H 1.843 -1.138 1.869", "H -0.603 -1.411 3.457", "H 0.654 1.050 0.631", "H -1.813 -0.055 -0.441", "H -1.458 0.559 -1.826", "H -2.158 1.985 0.002", "H -1.329 -1.810 0.930", "H 1.338 -1.317 -0.311", "H -1.161 2.029 1.154"], "saddle 5": ["O -0.589 1.089 -2.324", "B -0.850 0.406 -1.059", "O -0.487 -1.098 -1.258", "O -2.278 0.408 -0.746", "O -0.036 0.914 0.038", "Si 1.688 0.951 0.195", "F 1.610 0.236 1.747", "F 3.403 0.900 0.300", "F 1.682 2.511 0.875", "F 1.891 1.625 -1.397", "O -1.503 -2.425 0.958", "O -1.188 -0.026 2.235", "O 1.779 -0.754 -0.553", "H 0.324 1.423 -2.293", "H -0.897 -1.632 -0.535", "H -2.579 1.315 -0.604", "H -0.758 0.373 1.416", "H -2.449 -2.621 0.885", "H -0.439 -0.124 2.841", "H 0.694 -1.045 -0.967", "H -1.454 -1.596 1.503", "H 2.439 -0.830 -1.257"], "intermediate 4": ["O -0.458 1.041 -2.345", "B -0.805 0.505 -1.057", "O -0.454 -1.165 -1.212", "O -2.217 0.548 -0.785", "O -0.029 0.925 0.052", "Si 1.710 0.990 0.260", "F 1.567 0.416 1.873", "F 1.609 2.603 0.839", "F 3.427 1.060 0.461", "F 1.950 1.621 -1.358", "O -1.614 -2.349 0.945", "O -1.231 0.015 2.237", "O 1.876 -0.685 -0.348", "H 0.470 1.338 -2.294", "H -0.911 -1.654 -0.476", "H -2.727 0.468 -1.602", "H -0.782 0.406 1.428", "H -2.566 -2.493 0.830", "H -0.494 -0.086 2.858", "H 0.535 -1.156 -0.949", "H -1.542 -1.531 1.504", "H 2.685 -0.817 -0.860"], "saddle 6": ["O -0.650 1.007 -2.315", "B -0.988 0.350 -1.095", "O -0.571 -1.172 -1.202", "O -2.400 0.410 -0.857", "O -0.180 0.866 0.064", "Si 1.684 1.000 0.175", "F 1.442 2.380 1.140", "F 1.639 0.021 1.556", "F 3.368 1.206 0.283", "F 1.636 1.986 -1.240", "O -1.361 -2.237 0.933", "O -1.400 -0.095 2.082", "O 1.860 -0.448 -0.823", "H 0.206 1.460 -2.220", "H -0.886 -1.688 -0.331", "H -2.666 -0.044 -0.046", "H -0.617 0.539 0.952", "H -0.670 -2.800 1.310", "H -0.832 -0.122 2.864", "H 0.439 -1.112 -1.133", "H -1.369 -1.238 1.561", "H 2.315 -0.267 -1.657"]}, "run_times": ["search by a learned potential (OrbMol-v2) plus a model of solvation, 3 runs (10 to 22 atoms): 87 to 1,341 s each on 16 vCPUs (AMD EPYC, Intel Xeon).", "convergence of saddles, with the descents to their ends, by B3LYP-D4 in C-PCM water, in PySCF, 14 runs (22 atoms): 337 to 902 s each on 8 vCPUs (AMD EPYC, Intel Xeon).", "relaxation of the lowest candidates by B3LYP-D4 in C-PCM water, in PySCF, 8 runs (22 atoms): 36 to 385 s each on 8 vCPUs (AMD EPYC, Intel Xeon).", "vibrations by B3LYP-D4 in C-PCM water, in PySCF, 13 runs (12 to 22 atoms): 91 to 836 s each on 16 vCPUs (AMD EPYC, Intel Xeon).", "def2-TZVPD single points in PySCF, in four functionals in SMD water, and in ωB97M-V also in C-PCM and a vacuum, 23 runs (2 to 22 atoms): 11 to 1,403 s each on 4 vCPUs (AMD EPYC, Intel Xeon).", "relaxation of the lowest candidates by B3LYP-D4 in C-PCM water, in PySCF, 5 runs (2 to 12 atoms): 12 to 202 s each on 4 vCPUs (AMD EPYC, Intel Xeon).", "vibrations by B3LYP-D4 in C-PCM water, in PySCF, 4 runs (2 to 10 atoms): 7 to 102 s each on 4 vCPUs (AMD EPYC, Intel Xeon).", "search by a learned potential (OrbMol-v2) plus a model of solvation, 3 runs (2 to 9 atoms): 11 to 204 s each on 4 vCPUs (AMD EPYC, Intel Xeon)."]}